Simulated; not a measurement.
{"formula": "Gd2ZrO5", "space_group": "Cmcm", "property": "effective masses", "method": {"name": "r²SCAN without spin–orbit coupling or phonons, as the bare bands' conductivity masses, averaged over each edge's carriers at 300 K", "program": "The DFT code and BoltzTraP2 26.3.1", "known_error": "We have no test on magnets, whose masses depend strongly on the functional."}, "notes": ["A carrier's mass is the harmonic mean over directions.", "The distance to the next band is the least at one k-point, among the states within 0.1 eV of the edge.", "Spin–orbit coupling on its heavy atoms can change the masses markedly.", "The moments are held in their order, which a real crystal may have lost at 300 K. Another order, even of nearly the same energy, can halve or double a heavy mass.", "Coordinates of k are in the reciprocal axes of the conventional cell.", "The remaining notes are on the crystal's structure and ground state.", "The gap in r²SCAN is typically 20 to 30% too narrow, by our tests.", "r²SCAN can choose the wrong magnetic order, or give one to a crystal that really has none."], "caution": "The crystal's structure or ground state is in some doubt; see the notes after the results.", "structure": {"cell": {"a": 4.134, "b": 11.406, "c": 10.973}, "sites": [["Gd", "8f", 0, 0.1397, 0.0674], ["Zr", "4c", 0, 0.8252, 0.25], ["O", "4c", 0, 0.2672, 0.25], ["O", "8f", 0, 0.049, 0.6193], ["O", "8f", 0, 0.2884, 0.5884]], "relaxed_in": "r²SCAN", "starting_structure": "a calculated one, made by putting other elements into a structure from the Materials Project or the Crystallography Open Database and relaxing it with the learned potential PET-OMat"}, "values": {"electron_mass_mₑ": 0.63, "electron_masses_by_direction_mₑ": {"along c": 0.57, "along b": 0.64, "along a": 0.69}, "electron_density_of_states_mass_mₑ": 0.61, "effective_density_of_conduction_states_at_300_K_per_cm3": 1.2e+19, "conduction_bottom_at": "Γ", "distance_to_the_next_conduction_band_of_its_spin_eV": 0.5, "hole_mass_mₑ": 2.3, "hole_masses_by_direction_mₑ": {"along c": 1.4, "along a": 3.2, "along b": 4.2}, "hole_density_of_states_mass_mₑ": 3.6, "effective_density_of_valence_states_at_300_K_per_cm3": 1.7e+20, "valence_top_at": "near k = (0.36, 0, 0)", "distance_to_the_next_valence_band_of_its_spin_eV": 0.22}, "ground_state": {"method": "r²SCAN", "program": "dft", "energy_above_hull_meV_per_atom": 54, "magnetic_order": "antiferromagnetic"}, "notes_on_the_results": {"notes": ["The remaining notes are on the crystal's structure and ground state.", "Learned potentials relaxed some other structures of this formula and put them higher, and DFT didn't calculate them, so one may still be lower."]}, "run_times": {"this_property": ["r²SCAN single point with band energies, 6 runs (16 atoms, 180 k-points, spin-polarised): from 54 s (bands at 1 k-point) to 2.9 min (bands at 320 k-points) on 16 vCPUs, summing to 11 min.", "BoltzTraP2, band interpolation and Boltzmann transport (16 atoms, 14 bands, 517 irreducible k-points): 7 s on 4 vCPUs (AMD EPYC).", "Together these used 2.9 vCPU-hours."]}}